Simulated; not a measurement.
{"formula": "V2Pd9Te", "space_group": "P4/mmm", "property": "electric field gradients and quadrupole couplings", "method": {"name": "r²SCAN", "program": "our DFT code", "known_error": "In our tests on 74 crystals, none a known magnet or with a U, 83 quadrupole couplings lay typically 10% from the measured ones, but small ones can be far off, and in four salts with nearly degenerate d orbitals Fe's Mössbauer splittings were mostly 1.6 to 3 times too large."}, "notes": ["The gradients are for atoms at rest. Vzz is the tensor's principal value of largest size. A coupling is the size of eQVzz/h, for the isotope's tabulated quadrupole moment Q (Stone, IAEA, INDC(NDS)-0833, 2021). A site's number counts its element's sites in the structure's order.", "Spin–orbit coupling is left out, which can move the gradients at and beside Te. In our tests it moved some heavy elements' by next to nothing, and Bi's in Bi₂Se₃ by over half.", "The gradients are those of the magnetic state, whose order, uneven filling of the orbitals or slight distortion can give a site a gradient or an asymmetry that the structure's symmetry forbids. Where it makes a site's atoms differ, the largest is given. An NQR line leaves out the hyperfine field of that order, which would split it.", "The remaining notes are on the crystal's structure and ground state.", "r²SCAN can give a metal moments that are too large, or that the real one lacks, and can choose the wrong order."], "caution": "Some of these results are doubtful; see the notes after them.", "structure": {"cell": {"a": 3.917, "c": 11.983}, "sites": [["V", "2g", 0, 0, 0.3366], ["Pd", "1c", 0.5, 0.5, 0], ["Pd", "2e", 0, 0.5, 0.5], ["Pd", "2h", 0.5, 0.5, 0.3407], ["Pd", "4i", 0, 0.5, 0.182], ["Te", "1a", 0, 0, 0]], "relaxed_in": "r²SCAN", "starting_structure": "a calculated one from the Alexandria database"}, "values": {"sites": {"V": {"Vzz_1e21_V_per_m2": -2.84, "asymmetry": 0.0, "Vzz_axis": "along c", "isotope": "51V", "quadrupole_coupling_size_MHz": 3.58, "highest_NQR_line_MHz": 0.766}, "Pd1": {"Vzz_1e21_V_per_m2": -7.89, "asymmetry": 0.0, "isotope": "105Pd", "quadrupole_coupling_size_MHz": 126, "highest_NQR_line_MHz": 37.8}, "Pd2": {"Vzz_1e21_V_per_m2": -6.31, "asymmetry": 0.22, "isotope": "105Pd", "quadrupole_coupling_size_MHz": 101, "highest_NQR_line_MHz": 29.9}, "Pd3": {"Vzz_1e21_V_per_m2": -7.98, "asymmetry": 0.0, "isotope": "105Pd", "quadrupole_coupling_size_MHz": 127, "highest_NQR_line_MHz": 38.2}, "Pd4": {"Vzz_1e21_V_per_m2": -8.29, "asymmetry": 0.07, "isotope": "105Pd", "quadrupole_coupling_size_MHz": 132, "highest_NQR_line_MHz": 39.7}, "Te": {"Vzz_1e21_V_per_m2": 4.53, "asymmetry": 0.0}}}, "ground_state": {"method": "r²SCAN", "program": "our DFT code", "energy_above_hull_meV_per_atom": 35, "magnetic_order": "antiferromagnetic"}, "notes_on_the_results": {"notes": ["By Löwdin's projections, V's d orbitals hold 3.64 electrons, and dxy + dx²−y² − (dxz + dyz)/2 − dz² is −0.18, with z along the axis of Vzz. These counts move charge from anions to cations, so they compare only between sites with like neighbours, and to about 0.03 electron. A positive imbalance makes Vzz more positive, but uneven p orbitals, which aren't counted, often outweigh it.", "The gradient at Pd1, Pd2, Pd3 and Pd4 is what is left of large parts that cancel. In our repeats of gradients over 0.3 × 10²¹ V/m² that passed our other checks, our DFT code's and VASP's sizes differed by over a quarter at 3 of 36 sites of Pd and 12 of 55 of Pt.", "At Pd1, Pd2, Pd3, Pd4 and Te, a coarser mesh of k-points may change the gradient by up to a quarter, or by 0.04 × 10²¹ V/m² where it is small."]}, "run_times": {"this_property": ["Our DFT code, r²SCAN single point with electric field gradients, 2 runs (24 atoms, spin-polarised): 81 s (324 k-points) and 2.4 min (512 k-points) on 16 vCPUs (Intel Xeon).", "Our DFT code, r²SCAN single point (24 atoms, 324 k-points, spin-polarised): 1.7 min on 16 vCPUs (Intel Xeon).", "Together these used 87 vCPU-minutes."]}}